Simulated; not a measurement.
{"formula": "Sr2ErReO6", "space_group": "Fm-3m", "property": "magnetic moments under pressure", "method": {"name": "r²SCAN, from cells of slightly less and more volume with the shape and atoms relaxed, at 0 K", "program": "our DFT code", "known_error": "In our tests of r²SCAN on three strongly magnetic metals, the net moment's fall with pressure was within 12% of the measured one in two of them, but three times too small in YFe₂, and in 29 crystals whose d ln m/d ln V was 1 or more, another meta-GGA found no magnetic order in half, and typically differed by a factor of two in the rest; none of those tests used our PAW files with 4f in the core."}, "notes": ["The values leave out spin–orbit coupling.", "The remaining notes are on the crystal's structure and ground state.", "Er is calculated as trivalent, with its 4f electrons held in the core, so their moment and levels are left out. Its PAW file is pslibrary's, regenerated with an added f projector that was set by agreement with VASP.", "Without a U, r²SCAN can turn an insulating oxide or halide with moments into a metal.", "The ground state's values with spin–orbit coupling are our DFT code's without it, plus the changes that VASP finds in r²SCAN, since our DFT code can't add it with our PAW files that hold 4f electrons in the core.", "The magnetic orders were compared without spin–orbit coupling, which is strong on Re, and can change which is lowest.", "r²SCAN can give a metal moments that are too large, or that the real one lacks, and can choose the wrong order."], "caution": "The crystal's structure or ground state is in some doubt; see the notes after the results.", "values": {"log_moment_slope_with_log_volume": 0.08, "hydrostatic_bulk_modulus_GPa": 164}, "structure": {"cell": {"a": 8.225}, "sites": [["Sr", "8c", 0.25, 0.25, 0.25], ["Er", "4a", 0, 0, 0], ["Re", "4b", 0.5, 0.5, 0.5], ["O", "24e", 0.2632, 0, 0]], "relaxed_in": "r²SCAN", "starting_structure": "a calculated one from the Materials Project"}, "ground_state": {"method": "r²SCAN", "program": "our DFT code", "energy_above_hull_meV_per_atom": 44, "magnetic_order_without_4f_moments": "ferromagnetic", "kind_of_order_is_decided_in_this_method": false}, "notes_on_the_results": {"notes": ["With 2% less and more volume (steps of 0.02 in ln V), and the shape and atoms relaxed, in the same magnetic order, the pressure changes by +3.44 and −3.14 GPa, which is a bulk modulus of 164 GPa.", "The integral of the spin density's size, which is 0.21 μB per atom, changes by −0.15% when squeezed and by +0.16% when stretched, so d ln m/d ln V is 0.08. The net moment doesn't change.", "The remaining notes are on the crystal's structure and ground state.", "The magnetic order is undecided, since the lowest states are too close to rank with confidence.", "The Re ions lie on a symmetry axis and, by a rough count from the net moment, may have their d level partly filled. Uniform strains that split it led to no clearly lower state, but no run started from a Jahn–Teller distortion that alternates from ion to ion. So r²SCAN could have missed a gap that needs such a distortion, or an order of the orbitals or charges.", "Spin–orbit coupling takes the ground state's density of states at the Fermi level from 0.33 to 0.21 per eV per atom."]}, "run_times": {"this_property": ["Our DFT code, r²SCAN relaxation in a fixed cell, 3 runs (10 atoms, 9×9×9 k-mesh, spin-polarised): from 8 s (1 step) to 17 s (3 steps) on 16 vCPUs (AMD EPYC), summing to 36 s."]}}